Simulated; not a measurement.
{"formula": "La2CoGaO6", "space_group": "R-3", "property": "effective masses", "method": {"name": "r²SCAN+U without spin–orbit coupling or phonons, as the bare bands' conductivity masses, averaged over each edge's carriers at 300 K", "program": "The DFT code and BoltzTraP2 26.3.1"}, "notes": ["A carrier's mass is the harmonic mean over directions.", "The distance to the next band is the least at one k-point, among the states within 0.1 eV of the edge.", "Coordinates of k are in the reciprocal axes of the conventional cell.", "The remaining notes are on the crystal's structure and ground state.", "In a compound of low-spin Fe, Co or Ni without moments, the gap in r²SCAN+U can be too wide as well as too narrow."], "caution": "Some of these results are doubtful; see the notes after them.", "structure": {"cell": {"a": 5.466, "c": 13.174}, "sites": [["La", "6c", 0, 0, 0.2495], ["Co", "3a", 0, 0, 0], ["Ga", "3b", 0, 0, 0.5], ["O", "18f", 0.0041, 0.4488, 0.7493]], "relaxed_in": "r²SCAN+U (U = 2.3 eV on Co)", "starting_structure": "a calculated one from the Materials Project"}, "values": {"electron_mass_mₑ": 1.1, "electron_masses_by_direction_mₑ": {"in the ab plane": 1.1, "along c": 1.1}, "electron_density_of_states_mass_mₑ": 2.2, "effective_density_of_conduction_states_at_300_K_per_cm3": 8.2e+19, "conduction_bottom_at": "zone-boundary point k = (0, 0.5, 1)", "distance_to_the_next_conduction_band_eV": 1.15, "hole_mass_mₑ": 4.0, "hole_masses_by_direction_mₑ": {"in the ab plane": 4.9, "along c": 2.9}, "hole_density_of_states_mass_mₑ": 9.8, "effective_density_of_valence_states_at_300_K_per_cm3": 7.7e+20, "valence_top_at": "zone-boundary point k = (0, 0.5, 1)", "distance_to_the_next_valence_band_eV": 0.08}, "ground_state": {"method": "r²SCAN+U", "program": "dft", "energy_above_hull_meV_per_atom": 0, "magnetic_order": "none"}, "notes_on_the_results": {"notes": ["The remaining notes are on the crystal's structure and ground state.", "The crystal's relaxation began in space group P-1 with 40 atoms in the primitive cell, and ended within 0.03 Å of the higher symmetry of space group R-3."], "on_the_method": {"known_error": "We have no test on bands as narrow as its holes', whose masses depend strongly on the functional and the U, and whose real carriers often hop as small polarons."}}, "run_times": {"this_property": ["r²SCAN+U single point with band energies, 5 runs (10 atoms, 7×7×7 k-mesh): from 8 s to 26 s (both of those: bands at 320 k-points) on 16 vCPUs, summing to 95 s.", "BoltzTraP2, band interpolation and Boltzmann transport (10 atoms, 5 bands, 788 irreducible k-points): 24 s on 4 vCPUs (AMD EPYC).", "Together these used 27 vCPU-minutes."]}}